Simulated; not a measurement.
{"capacitor": "A film of polar (Pca2₁) HfO₂ (001), 8 cation planes thick, at the polar bulk's lattice, between Zr-ended ZrB₂(0001) electrodes", "model": "It's a periodic stack at 0 K, which starts as one domain with abrupt, coherent interfaces, though the search may move their outermost anions. One slab of the electrode joins the film's top to the next image's bottom, which shorts the capacitor. The cell's area is 78.5 Å², each plane has 6 of the film's cations, and the electrodes are strained onto it. Unless a change is named, the film starts stoichiometric, with each face ending in half of a plane of O, one for each outermost cation. Polarisation is counted from the cubic fluorite's, with every O kept between its two planes of cations.", "method": "Plane-wave PAW DFT in VASP 6.6.1 at 520 eV, with 2 irreducible k-points, Gaussian smearing of 0.15 eV and no spin. For each face the learned potential PET-MAD proposed structures, from a basin-hopping search of the registry and the outermost atoms' places, at one orientation of the electrode. Where it found several low ones, they were ranked by three DFT steps each, in a film of 6 cation planes whose middle was held as in the bulk. The whole stack's atoms and its third cell vector were then relaxed in r²SCAN+rVV10, with PET-MAD proposing the steps. Every other method is a single point on that structure. A barrier is the distance from the Fermi level to the film's band edge, extrapolated to its outermost cations along the straight line of the electrostatic potential at its middle's atoms, whose slope is the field. In a polar (001) fluorite that line is fitted with a tail from each face, which falls to 31% a plane, so its field is the one that the middle would have without the faces' distortions. r²SCAN+rVV10's edges are those of a crystal that repeats the film's middle, on a Γ-centred mesh and without spin–orbit coupling. Each other method's edges are those, moved by its difference from r²SCAN+rVV10 in the bulk. r²SCAN+rVV10, PBEsol, LDA and RPBE, whose gaps are too small, are each self-consistent in the whole stack, as is TASK, whose gap is wider. The values with HSE06's edges keep r²SCAN+rVV10's potential and Fermi level in the stack. The polarisation is the Berry phase of the crystal that repeats the middle, and the displacement field adds the electrons' response to the film's field, by PBEsol's optical permittivity. A layer's offset is null where it lacks a fifth or more of the bulk's anions. A contact is a pair within 1.2 times the sum of its covalent radii, and isn't a bond where anions lie between two metals.", "known_errors": "These ideal interfaces miss our marks against measured ones, which are rough, oxidised and full of defects. Our 52 barriers with HSE06's edges are a mean of 0.6 eV (28%) off, counting three that we couldn't calculate as wholly wrong, and their changes between electrodes 0.47 eV (94%), with 71% of signs right. In GaN the Fermi level always came out too near the valence band, by up to 1.2 eV. In our own tests, HSE06 in the whole stack differed from its edges alone by a mean of 0.15 eV, and by up to 0.7 (25%). An electrode twice as thick moved two stacks' barriers by up to 0.07 eV (3%), and Quantum ESPRESSO matched VASP's PBEsol barriers to a mean of 0.01 eV (under 1%). The barriers' changes on switching also miss our mark. Eight are a mean of 0.7 eV (130%) from measured ones, which is worse than guessing no change. SrRuO₃'s screening length on BaTiO₃ is 2.1 and 3.4 times two measured ones. An electrode twice as thick moved two stacks' changes by 0.05 eV (14 and 10%). Faces of nearly the same energy can have very different barriers, and the search can miss a lower one. Between HfO₂, Hf₀.₅Zr₀.₅O₂ and ZrO₂ on one electrode, beyond the usual shift between those films, 30% of the barriers differed by over 0.25 eV (14% of their mean), and the worst by 2.5 eV, which can reverse the change on switching. So such a difference may come from the face that was found, and not from the film or electrode.", "numerical_checks": "The relaxation took 24 DFT points, and left a largest force of 0.025 eV/Å. With the faces' tails fitted, r²SCAN+rVV10's voltage across the film, as the top's barrier less the bottom's, is -0.64 V, where a plain line gives -0.44. A single point with spin, repeated with a tighter tolerance as it hadn't settled, kept some moments, but changed the energy by under 0.005 eV a cell, which is too little to tell whether the stack is magnetic. A finer k-mesh moves PBEsol's barriers by up to 0.018 eV (0.4% of its gap), and the voltage across the film from -0.613 to -0.609 V (by 1%).", "the_film's_bulk": {"lattice": "stress-free", "atoms_in_its_cell": 12, "that_cell's_r²SCAN+rVV10_edges_A": [5.221, 5.012, 5.035], "angles_deg": [90.0, 90.0, 90.0], "gaps_eV": {"r²SCAN+rVV10": 4.95, "PBEsol": 4.36, "LDA": 4.28, "RPBE": 4.54, "TASK": 5.82, "HSE06": 6.12}, "the_polar_phase's_r²SCAN+rVV10_polarisation_across_the_film_uC_per_cm2": 54.8, "its_PBEsol_optical_permittivity": 5.0}, "the_electrodes": {"crystal": "AlB₂-type ZrB₂", "face": "Zr-ended ZrB₂(0001)", "r²SCAN+rVV10_bulk_a_b_c_A": [3.165, 3.165, 3.546], "principal_strains_to_fit_the_film_percent": [-4.8, -5.0], "atomic_planes": 7, "atoms_in_its_first_plane": {"Zr": 10}}, "on_switching": {"about": "The downward state is the upward one inverted. Each polarity has its own lowest interfaces, so these include any change in their bonding or registry, which a real electrode may not follow. The effective screening length is ε₀ times the barrier's change over the displacement field's, and is negative where that bonding outweighs the imperfect screening.", "either_electrode": {"electron_barrier_with_the_polarisation_pointing_away_less_towards_it_eV": {"r²SCAN+rVV10": 0.64, "PBEsol": 0.61, "LDA": 0.54, "RPBE": 0.62, "TASK": 0.67, "the_methods_agree_in_sign": "yes", "PBEsol_on_a_finer_k-mesh": 0.61}, "r²SCAN+rVV10_effective_screening_length_A": 0.059}}, "polarised_upwards": {"outcome": "It stays polar, with 91% of the bulk's polarisation across its middle.", "between_the_outermost_cation_planes_A": 17.38, "barriers_at_the_bottom_and_top_eV": {"HSE06's edges on r²SCAN+rVV10's line-up": {"for_electrons": [1.58, 0.94], "for_holes": [4.53, 5.17]}, "r²SCAN+rVV10": {"for_electrons": [1.15, 0.51], "for_holes": [3.78, 4.42]}, "PBEsol": {"for_electrons": [0.99, 0.38], "for_holes": [3.36, 3.97]}, "LDA": {"for_electrons": [0.9, 0.36], "for_holes": [3.37, 3.91]}, "RPBE": {"for_electrons": [1.08, 0.46], "for_holes": [3.45, 4.07]}, "TASK": {"for_electrons": [1.51, 0.84], "for_holes": [4.29, 4.97]}, "PBEsol_on_a_finer_k-mesh": {"for_electrons": [1.0, 0.4], "for_holes": [3.35, 3.95]}}, "upward_field_in_the_film_MV_per_cm": {"r²SCAN+rVV10": -3.7, "PBEsol": -3.5, "LDA": -3.1, "RPBE": -3.5, "TASK": -3.9}, "r²SCAN+rVV10_in_the_middle": {"upward_polarisation_of_its_structure_at_no_field_uC_per_cm2": 50.1, "upward_displacement_field_uC_per_cm2": 48.5, "strain_across_the_film_percent": 0.1}, "r²SCAN+rVV10_cation_planes_from_the_bottom": {"height_A": [0.0, 2.49, 5.02, 7.54, 10.06, 12.58, 15.07, 17.38], "cations'_offset_above_their_layer's_anions_A": [null, 0.25, 0.26, 0.27, 0.27, 0.26, 0.18, null], "that_offset_in_the_bulk_A": [0.29, 0.29, 0.29, 0.29, 0.29, 0.29, 0.29, 0.29], "states_at_the_Fermi_level_per_eV_and_cation": [0.074, 0.0059, 0.00075, 0.00015, 0.00089, 0.017, 0.032, 0.23], "nearest_phase_of_each_pair_of_neighbouring_layers": ["polar upwards", "polar upwards", "polar upwards", "polar upwards", "polar upwards", "polar upwards", "polar upwards, but distorted"], "cations'_mean_Bader_charge_e": [2.17, 2.66, 2.66, 2.66, 2.66, 2.61, 2.54, 1.92]}, "r²SCAN+rVV10_interfaces": {"bottom": {"outermost_cations_to_the_electrode's_first_plane_A": 2.96, "that_plane's_buckling_A": 0.15, "outermost_non-metals'_heights_beyond_those_cations_A": {"O": [1.34, 1.37, 1.45, 1.46, 1.62, 1.63]}, "contacts_from_the_film_to_the_electrode": [{"pair": "O–Zr", "per_nm2": 22.9, "shortest_and_mean_A": [2.2, 2.3]}, {"pair": "Hf–Zr", "per_nm2": 28.0, "shortest_and_mean_A": [3.12, 3.61]}], "Bader_charge_of_the_electrode's_nearer_half_e_per_nm2": 6.22, "outermost_non-metals'_mean_Bader_charges_e": {"O": -1.4}, "search": "PET-MAD relaxed 192 structures, and DFT tried 4. In J/m² over the chosen one they had 0.00, 0.02, 0.02, 0.26 in r²SCAN+rVV10, roughly, and 0.00, 0.05, 0.07, 0.17 on PET-MAD."}, "top": {"outermost_cations_to_the_electrode's_first_plane_A": 2.83, "that_plane's_buckling_A": 0.17, "outermost_non-metals'_heights_beyond_those_cations_A": {"O": [1.02, 1.08, 1.17, 1.19, 1.55, 1.55]}, "contacts_from_the_film_to_the_electrode": [{"pair": "O–Zr", "per_nm2": 22.9, "shortest_and_mean_A": [2.16, 2.37]}, {"pair": "Hf–Zr", "per_nm2": 28.0, "shortest_and_mean_A": [3.08, 3.49]}], "the_film_is_reconstructed_here": "Its atoms under the outermost cations lie up to 0.8 Å from the bulk's sites.", "Bader_charge_of_the_electrode's_nearer_half_e_per_nm2": 5.83, "outermost_non-metals'_mean_Bader_charges_e": {"O": -1.38}, "search": "PET-MAD relaxed 192 structures, and DFT tried 4. In J/m² over the chosen one they had 0.00, 0.04, 0.06, 0.11 in r²SCAN+rVV10, roughly, and 0.00, 0.00, 0.05, 0.42 on PET-MAD."}}, "r²SCAN+rVV10_structure": {"formula": "O96Hf48Zr40B60", "cell_A": [[5.221, 0.0, 0.0], [0.0, 15.035, 0.0], [-1.859, 1.571, 34.025]], "only_these_atoms_are_printed": "those from 0.7 Å inside the outermost cations' planes to 3.7 Å outside", "atoms_x_y_z_A": "Zr 3.37 6.86 -3.04; Zr 0.76 5.36 -3.03; Zr 0.71 8.35 -3.00; Zr 3.38 12.85 -2.97; Zr 0.79 14.37 -2.96; Zr 3.27 9.87 -2.95; Zr 0.70 11.36 -2.94; Zr 3.32 3.86 -2.94; Zr 3.38 0.83 -2.90; Zr 0.73 2.34 -2.89; O 1.68 6.88 -1.63; O 4.28 5.43 -1.62; O 1.43 9.79 -1.46; O 4.17 11.27 -1.45; O 4.06 8.37 -1.37; O 1.45 3.91 -1.34; Hf 5.07 9.85 -0.08; Hf 2.52 2.42 -0.03; Hf 5.15 14.91 -0.01; Hf 2.57 12.36 0.00; Hf 5.22 4.77 0.04; Hf 2.62 7.42 0.07; Hf 5.02 7.24 17.26; Hf 2.43 0.12 17.34; Hf 5.07 12.10 17.36; Hf 2.57 4.87 17.39; Hf 5.11 2.39 17.45; Hf 2.49 9.90 17.50; O 3.28 1.98 18.40; O 0.68 10.37 18.47; O 0.78 0.78 18.55; O 3.38 11.53 18.58; O 0.60 13.02 18.93; O 3.21 14.34 18.94; Zr 4.10 3.90 20.16; Zr 4.02 6.91 20.16; Zr 1.54 2.40 20.17; Zr 1.46 8.43 20.18; Zr 4.14 9.94 20.18; Zr 1.42 5.42 20.20; Zr 4.13 0.90 20.22; Zr 1.52 11.45 20.24; Zr 4.08 12.94 20.33; Zr 1.47 14.44 20.33"}}, "run_times": ["r²SCAN+rVV10 relaxation of the film's bulk crystal in VASP (12 atoms): 678 s on 32 vCPUs (AMD EPYC).", "r²SCAN+rVV10, PBEsol, LDA, RPBE, TASK band edges of the film's bulk crystal in VASP (12 atoms): 100 s on 32 vCPUs (AMD EPYC).", "HSE06 band edges of the film's bulk crystal in VASP (12 atoms): 1,671 s on 32 vCPUs (AMD EPYC).", "r²SCAN+rVV10 Berry phases and PBEsol optical permittivity of the film's bulk crystal in VASP (12 atoms): 1,045 s on 32 vCPUs (AMD EPYC).", "r²SCAN+rVV10 relaxation of an electrode's bulk crystal in VASP (3 atoms): 338 s on 16 vCPUs (AMD EPYC).", "search for an interface's structure with the learned potential PET-MAD, 2 runs (172 atoms): 924 to 994 s each on 32 vCPUs (AMD EPYC).", "first relaxation of a capacitor with the learned potential PET-MAD, 8 runs (208 to 244 atoms): 18 to 34 s each on 8 vCPUs (AMD EPYC, Intel Xeon).", "r²SCAN+rVV10 relaxation of a capacitor in VASP, with steps from PET-MAD, 10 runs (208 to 244 atoms): 2,361 to 13,722 s each on 32 vCPUs (AMD EPYC, Intel Xeon).", "r²SCAN+rVV10 single point of a capacitor in VASP, with Bader charges by critic2 (244 atoms): 2,385 s on 32 vCPUs (Intel Xeon).", "PBEsol, LDA, RPBE single points of a capacitor in VASP (244 atoms): 2,439 s on 32 vCPUs (Intel Xeon).", "PBEsol single point of a capacitor in VASP (244 atoms): 2,312 s on 32 vCPUs (AMD EPYC).", "r²SCAN+rVV10 single point of a capacitor with spin in VASP (244 atoms): 8,447 s on 32 vCPUs (AMD EPYC).", "tighter r²SCAN+rVV10 single point of a capacitor with spin in VASP (244 atoms): 9,630 s on 32 vCPUs (AMD EPYC).", "TASK single point of a capacitor in VASP (244 atoms): 2,077 s on 32 vCPUs (AMD EPYC).", "r²SCAN+rVV10 band edges and Berry phase of a crystal that repeats the film's middle in VASP (12 atoms): 85 s on 32 vCPUs (AMD EPYC)."]}